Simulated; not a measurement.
{"formula": "Rb3MoN3", "space_group": "Cmcm", "property": "spin–orbit splittings at the band edges", "method": {"name": "r²SCAN with spin–orbit coupling", "program": "dft", "known_error": "In our tests on 11 semiconductors with no atom heavier than tellurium, r²SCAN's split-off energies were typically 5% under the measured ones (in Carrier and Wei, arXiv:cond-mat/0403409), while its gaps are usually too narrow, and its spin splittings have had only one test against measurement (Sakano et al., arXiv:1205.3005)."}, "notes": ["The bands, and so the gap, were made self-consistent with spin–orbit coupling, with no atom moved.", "The crystal has an inversion, which with time reversal keeps every level twofold, so no band's spins are split.", "Coordinates of k are in the reciprocal axes of the conventional cell.", "The remaining notes are on the crystal's structure and ground state.", "The gap in r²SCAN is typically 20 to 30% too narrow, by our tests."], "values": {"r²SCAN_gap_without_the_coupling_eV": 1.6, "r²SCAN_gap_with_the_coupling_eV": 1.6, "valence_top_at": "zone-boundary point k = (0.5, 0.5, 0)", "conduction_bottom_at": "Γ", "valence_spin_splitting_meV": 0, "valence_spin_splitting_coefficient_α_eV_Å": 0, "conduction_spin_splitting_meV": 0, "conduction_spin_splitting_coefficient_α_eV_Å": 0}, "structure": {"cell": {"a": 12.588, "b": 7.37, "c": 6.566}, "sites": [["Rb", "4c", 0, 0.3629, 0.25], ["Rb", "8e", 0.2361, 0, 0], ["Mo", "4c", 0, 0.8557, 0.25], ["N", "4a", 0, 0, 0], ["N", "8g", 0.1175, 0.7145, 0.25]], "relaxed_in": "r²SCAN", "starting_structure": "a guess, made by putting other elements into another crystal's structure, and relaxing or resizing it with learned potentials"}, "ground_state": {"method": "r²SCAN", "program": "dft", "energy_above_hull_meV_per_atom": 0, "magnetic_order": "none"}, "notes_on_the_results": {"notes": ["Without the coupling, neither edge is a threefold level that lies clear of the other bands, so no split-off energy is given."]}, "run_times": {"this_property": ["r²SCAN+SOC single point with band energies (14 atoms, 36 k-points, with a search for the band edges over many further k-points): 17 s on 16 vCPUs (Intel Xeon)."]}}